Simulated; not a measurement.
{"material": "amorphous Sb₁₄In₇Ge₅Se₇₄", "family": "infrared chalcogenide glasses", "design": {"base": "Se", "second": "Sb", "second_percent": 14, "third": "Ge", "third_percent": 5, "fourth": "In", "fourth_percent": 7}, "nominal_atomic_percent": {"Ge": 5.0, "In": 7.0, "Sb": 14.0, "Se": 74.0}, "method": "One cell of this glass, which learned potentials quenched from the melt and DFT then relaxed. One cell's values scatter about the glass's. The melts were cooled under a load, which was chosen to bring six trial glasses near their measured densities. So fast a quench leaves more disorder than a real glass has, and the composition may really crystallise or unmix. VASP then calculated the cells in r²SCAN+rVV10 at one k-point, without spin. A cell counts as relaxed if no force is over 0.15 eV/Å. A learned potential proposes how the ions follow a strain or a field, and directions in which it slides are pinned. That can leave one cell's modulus a fifth too high. The moduli are Voigt's averages, an upper bound. Neighbours are counted within 0.4 Å of the sum of their covalent radii but not across four-membered rings, and their means are over the atoms. The mean bond length averages each kind of bond's median. The formation energy is from the elements' crystals and molecules, whose runs had their own cutoff and k-meshes, with no correction. The electrons' responses are plain r²SCAN's. The spectrum is of independent electrons on a finer mesh, with the empty bands raised by HSE06's shift. Tauc's line is fitted where α is 100,000 to 400,000 per cm. The index is at 1550 nm, from that spectrum alone. The index leaves out the defects' absorption, below the Tauc gap or under 0.25 eV in r²SCAN. A nearly gapless cell's index can be a fifth from the others'.", "check_against_measurements": {"summary": "Against measurements on chalcogenide films and glasses, this method's mean error, and its root-mean-square error in a change, were: density 3% low and 4% (32 cases, and 1 with no value); Young's modulus 14% low and 20% (32 cases); index 7% high and 11% (18 cases); dielectric constant κ 4% high and 24% (8 cases, and 2 with no value); Tauc gap 22% low and 29% (27 cases). Over amorphous materials of all sorts, they were 1% high and 2% for 50 bond lengths, and 1% high and 13% for 53 coordination numbers. Between like materials the Tauc gap did no better than predicting no change. There were too few cases to judge dielectric constant κ. No formation energy or thermal conductivity was compared.", "properties": {"density": {"bar": "met", "least_change_taken_as_resolved": "10%"}, "Young's modulus": {"bar": "missed, with an error in a change of 20%, against a bar of 13% and 44% for predicting no change", "least_change_taken_as_resolved": "22%"}, "refractive index": {"bar": "missed, with an error in a change of 11%, against a bar of 3.5% and 22% for predicting no change", "least_change_taken_as_resolved": "13%"}, "mean bond length": {"bar": "missed, with an error in a change of 2.7% among films, against a bar of 2% and 22% for predicting no change", "least_change_taken_as_resolved": "4%"}, "mean coordination number": {"bar": "missed, with an error in a change of 13% (15% among films), against a bar of 10% and 69% for predicting no change", "least_change_taken_as_resolved": "17%"}}, "failed": {"Tauc gap, between like materials": "an error in a change of 29%, against a bar of 9% and 24% for predicting no change"}}, "atoms_in_the_cell": {"Ge": 5, "In": 7, "Sb": 13, "Se": 72}, "density_g_per_cm3": 4.855, "youngs_modulus_gpa": 17.329, "mean_coordination": 2.577, "mean_bond_length_angstrom": 2.548, "formation_energy_ev_per_atom": -0.143, "refractive_index": 2.996, "tauc_gap_ev": 1.307, "bulk_modulus_gpa": 13.454, "shear_modulus_gpa": 6.741, "hse06_gap_between_levels_at_gamma_ev": 0.326, "failures": ["It gave no response to a field. Its gap in r²SCAN is under 0.25 eV, which is too narrow for a finite field."], "structure_from_the_learned_potential": {"cubic_cell_side_angstrom": 14.225, "positions_angstrom": {"Ge": [[10.362, 6.68, 13.816], [5.91, 3.353, 4.904], [6.818, 9.939, 3.379], [2.86, 2.06, 6.449], [3.731, 8.14, 3.087]], "In": [[0.304, 6.609, 9.392], [9.479, 2.289, 3.918], [7.759, 6.487, 4.461], [2.884, 9.392, 10.328], [14.005, 9.949, 8.022], [0.125, 5.71, 3.01], [1.995, 10.025, 14.204]], "Sb": [[13.235, 10.1, 11.752], [11.831, 4.231, 8.52], [8.001, 1.013, 0.455], [9.616, 12.766, 11.081], [2.654, 12.833, 7.069], [3.479, 5.081, 1.685], [13.597, 9.732, 2.578], [2.298, 13.054, 12.228], [6.791, 8.042, 12.954], [11.72, 3.133, 0.312], [8.359, 3.644, 7.259], [4.619, 12.927, 1.748], [0.891, 2.786, 9.295]], "Se": [[6.099, 10.824, 1.254], [9.659, 4.697, 5.15], [11.217, 7.226, 1.743], [1.805, 8.195, 8.026], [4.647, 7.364, 1.066], [10.984, 10.472, 2.215], [13.162, 6.007, 7.244], [5.963, 4.703, 6.851], [7.025, 10.862, 10.95], [1.458, 2.24, 1.66], [4.227, 1.901, 13.927], [12.052, 13.042, 10.108], [7.876, 8.113, 6.517], [1.148, 4.766, 10.932], [8.207, 14.123, 9.374], [2.405, 10.003, 2.547], [7.026, 1.188, 11.031], [9.639, 5.596, 8.637], [4.501, 13.059, 5.191], [4.376, 10.303, 8.404], [11.714, 14.016, 1.766], [12.653, 3.308, 6.131], [11.776, 5.035, 2.407], [2.99, 1.361, 10.007], [6.377, 12.042, 6.298], [9.789, 3.656, 11.154], [3.824, 2.387, 4.329], [11.896, 0.898, 9.028], [2.877, 6.096, 4.058], [0.645, 1.222, 12.179], [0.33, 8.382, 13.103], [9.511, 14.0, 2.617], [13.782, 11.725, 4.326], [11.938, 5.175, 12.884], [7.859, 11.75, 4.569], [8.098, 5.987, 13.975], [1.207, 5.887, 0.675], [11.522, 11.995, 0.553], [5.114, 9.006, 4.8], [4.67, 13.855, 13.388], [6.285, 2.912, 13.574], [0.892, 12.413, 0.019], [8.303, 8.321, 2.639], [0.812, 3.074, 13.719], [3.592, 7.255, 11.661], [0.881, 11.205, 10.171], [9.181, 3.204, 1.405], [3.897, 10.708, 12.561], [4.206, 5.897, 9.869], [12.589, 8.327, 9.931], [1.129, 0.496, 6.091], [7.515, 3.317, 10.329], [11.755, 11.222, 7.526], [6.065, 7.173, 9.134], [11.076, 9.913, 5.709], [0.041, 3.011, 3.374], [2.14, 4.069, 7.337], [7.615, 6.815, 10.82], [10.31, 1.771, 12.443], [10.293, 0.745, 7.344], [8.758, 9.758, 13.458], [13.553, 7.837, 4.336], [5.524, 12.006, 9.532], [6.41, 4.695, 3.055], [10.198, 7.985, 6.735], [11.637, 1.259, 5.344], [10.444, 8.563, 12.361], [4.367, 1.046, 8.041], [9.06, 10.637, 9.703], [6.315, 0.496, 2.455], [1.196, 10.851, 5.775], [7.403, 1.533, 5.382]]}}, "structure_relaxed_by_dft": {"cubic_cell_side_angstrom": 14.236, "positions_angstrom": {"Ge": [[10.295, 6.622, 13.738], [5.907, 3.395, 4.97], [6.885, 9.952, 3.423], [2.835, 1.994, 6.448], [3.749, 8.23, 3.103]], "In": [[0.636, 6.609, 9.562], [9.537, 2.368, 3.927], [7.678, 6.61, 4.618], [2.884, 9.481, 10.329], [13.984, 9.876, 8.054], [0.294, 5.814, 3.015], [2.099, 10.124, 14.222]], "Sb": [[13.216, 10.136, 11.751], [12.104, 4.181, 8.39], [8.176, 1.196, 0.417], [9.633, 12.768, 10.937], [2.483, 12.704, 7.061], [3.601, 5.114, 1.717], [13.498, 9.792, 2.526], [2.322, 13.217, 12.218], [6.751, 7.878, 12.794], [11.953, 3.292, 0.381], [8.396, 3.609, 7.297], [4.757, 12.996, 1.892], [1.172, 2.266, 9.446]], "Se": [[6.189, 10.885, 1.305], [9.619, 4.734, 5.215], [11.287, 7.23, 1.582], [1.896, 8.229, 7.911], [4.716, 7.43, 1.117], [10.886, 10.473, 2.093], [13.324, 6.126, 7.344], [5.968, 4.639, 6.988], [7.04, 10.909, 10.849], [1.478, 2.17, 1.615], [4.435, 1.86, 14.124], [12.137, 13.129, 10.07], [7.87, 8.018, 6.799], [0.312, 4.281, 10.789], [8.333, 14.105, 9.117], [2.418, 10.094, 2.586], [6.955, 0.959, 10.698], [9.79, 5.393, 8.783], [4.545, 13.154, 5.451], [4.363, 10.455, 8.41], [11.864, 13.998, 1.869], [12.836, 3.495, 5.942], [11.892, 5.084, 2.392], [3.693, 1.941, 10.134], [6.479, 12.052, 6.395], [9.56, 3.502, 11.279], [3.809, 2.508, 4.348], [11.982, 1.035, 9.137], [2.925, 6.141, 4.074], [0.365, 1.097, 12.279], [0.27, 8.508, 13.27], [9.571, 14.107, 2.495], [13.686, 11.784, 4.289], [11.875, 5.113, 12.78], [7.854, 11.823, 4.567], [8.04, 5.909, 13.939], [1.317, 5.853, 0.628], [11.637, 12.048, 0.539], [5.183, 8.983, 4.84], [4.768, 13.772, 13.508], [6.315, 2.908, 13.357], [0.966, 12.509, 14.23], [8.422, 8.329, 2.766], [0.84, 3.044, 13.688], [2.422, 7.182, 11.644], [0.853, 11.264, 10.21], [9.334, 3.355, 1.413], [3.976, 10.689, 12.516], [3.918, 5.729, 10.335], [12.75, 8.244, 10.007], [1.222, 0.378, 5.778], [7.375, 3.188, 10.241], [11.718, 11.176, 7.612], [5.384, 7.265, 9.374], [11.037, 9.834, 5.799], [0.105, 3.058, 3.307], [2.005, 3.89, 7.459], [7.468, 7.055, 10.445], [10.002, 1.512, 12.374], [10.521, 0.94, 7.3], [8.617, 9.621, 13.398], [13.456, 7.869, 4.265], [5.497, 12.16, 9.554], [6.435, 4.773, 3.145], [10.221, 7.896, 6.859], [11.825, 1.422, 5.23], [10.338, 8.495, 12.251], [4.287, 0.858, 8.082], [9.063, 10.639, 9.552], [6.461, 0.648, 2.507], [1.035, 10.775, 5.72], [7.435, 1.535, 5.369]]}}, "run_times": ["melt and quench on a learned NEP in LAMMPS, and an anneal on PET-MAD-S 1.6, 6 runs (97 to 103 atoms): 1,058 to 1,696 s each on 4 vCPUs (AMD EPYC).", "r²SCAN+rVV10 relaxation in VASP, 6 runs (97 to 103 atoms): 881 to 2,306 s each on 16 vCPUs (AMD EPYC).", "r²SCAN response to a field in VASP, with no result, 2 runs: 91 to 153 s each on 16 vCPUs (AMD EPYC).", "r²SCAN+rVV10 elastic constants in VASP, 6 runs (97 to 103 atoms): 816 to 1,645 s each on 16 vCPUs (AMD EPYC).", "HSE06 levels in VASP, 4 runs (97 to 103 atoms): 178 to 279 s each on 16 vCPUs (AMD EPYC, Intel Xeon).", "r²SCAN optical spectrum in VASP, 4 runs (97 to 103 atoms): 672 to 1,467 s each on 16 vCPUs (AMD EPYC).", "r²SCAN response to a field in VASP, 2 runs (97 to 103 atoms): 2,506 to 4,132 s each on 16 vCPUs (AMD EPYC).", "r²SCAN+rVV10 force constants in VASP, 2 runs (97 to 103 atoms): 899 to 1,086 s each on 16 vCPUs (AMD EPYC, Intel Xeon)."]}